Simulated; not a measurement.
{"formula": "InRuF6", "space_group": "C2/m", "property": "one free layer's structure and bands, and the energy to peel it off the crystal", "method": {"name": "r²SCAN+rVV10, with HSE06 for the gap that is marked so", "program": "dft", "known_error": "Layers with moments or a Hubbard U are all but untested against measurement, and in our tests of r²SCAN+rVV10 on others its exfoliation energies lay within the wide scatter of measurements for three crystals and 35% under the one measurement for a fourth, the gaps of 11 monolayers were on average a fifth narrower than tunnelling spectra give on a substrate (which itself narrows them), and the ionisation energies of three dichalcogenides were within 0.15 eV of the usual values on a substrate, so that with the narrow gaps their affinities came out 0.4 to 0.6 eV too large, while wide-gap BN's ionisation energy was 1.5 eV too small. Those tests were all without HSE06."}, "notes": ["The gap is called direct or indirect in the zone of the layer's magnetic cell.", "X lies along the layer's a, and Y along its b.", "The layer's values leave out spin–orbit coupling.", "The free layer keeps the order of spins that it has within the crystal, and no other was tried.", "The shortest contact between the crystal's layers is F–F.", "The layer was relaxed with about 14 Å of vacuum between its images, keeping its symmetry, and wasn't tested for distortions or unstable vibrations. Its cell is converged to about 0.3% by its stress, with any steps made between relaxations in fixed cells.", "The space group and the ground state are the bulk crystal's, as are the sizes of the errors in the later notes, though their warnings about the method hold for the layer too.", "The remaining notes are on the crystal's structure and ground state.", "Without a U, the gap in r²SCAN+rVV10 of a compound with moments on an open d shell can be several times too narrow.", "r²SCAN+rVV10 can choose the wrong magnetic order, or give one to a crystal that really has none."], "caution": "Some of these results are doubtful; see the notes after them.", "structure": {"free_layer": {"layer_group_in_its_standard_setting": "cmmm", "cell": {"a": 6.391, "b": 8.127, "gamma": 90.0}, "columns": ["element", "x", "y", "height_Å", "moment_within_its_sphere_μB"], "atoms": [["In", 0.0, 0.0, 0.0, 0.0], ["In", 0.5, 0.5, 0.0, 0.0], ["Ru", 0.0, 0.5, 0.0, 0.65], ["Ru", 0.5, 0.0, 0.0, -0.65], ["F", 0.2422, 0.5, -1.281, 0.01], ["F", 0.2578, 0.0, -1.281, -0.01], ["F", 0.7422, 0.0, -1.281, -0.01], ["F", 0.7578, 0.5, -1.281, 0.01], ["F", 0.0, 0.2568, 0.0, 0.03], ["F", 0.0, 0.7432, 0.0, 0.03], ["F", 0.5, 0.2432, 0.0, -0.03], ["F", 0.5, 0.7568, 0.0, -0.03], ["F", 0.2422, 0.5, 1.281, 0.01], ["F", 0.2578, 0.0, 1.281, -0.01], ["F", 0.7422, 0.0, 1.281, -0.01], ["F", 0.7578, 0.5, 1.281, 0.01]], "relaxed_in": "r²SCAN+rVV10"}, "bulk_crystal": {"cell": {"a": 5.159, "b": 8.061, "c": 5.157, "beta": 102.66}, "sites": [["In", "2a", 0, 0, 0], ["Ru", "2d", 0, 0.5, 0.5], ["F", "4i", 0.23, 0, 0.717], ["F", "8j", 0.2264, 0.3424, 0.7562]], "relaxed_in": "r²SCAN+rVV10", "starting_structure": "a calculated one from the Alexandria database"}}, "values": {"exfoliation_energy_meV_per_Å2": 21.3, "exfoliation_energy_meV_per_atom": 69, "layer_band_gap_eV": 0.96, "layer_gap_is_direct": null, "layer_least_direct_gap_eV": 0.99, "layer_least_direct_gap_at": "Y", "layer_band_gap_hse06_eV": 2.88, "layer_ionisation_energy_eV": 6.5, "layer_electron_affinity_eV": 5.54, "layer_magnetic_order": "antiferromagnetic", "layer_thickness_between_outermost_nuclei_Å": 2.56, "layer_strain_when_freed_percent": {"least": -0.9, "greatest": 0.9}, "layer_spacing_in_the_crystal_Å": 4.03, "shortest_contact_between_layers_Å": 2.77}, "ground_state": {"method": "r²SCAN+rVV10", "program": "dft", "energy_above_hull_meV_per_atom": 75, "magnetic_order": "antiferromagnetic"}, "notes_on_the_results": {"notes": ["The layer's gap comes out indirect, with its valence top at Γ and its conduction bottom at S, but by under 0.1 eV, too little for the method to settle.", "In HSE06, by the DFT code, at the same positions and without spin–orbit coupling, the layer's gap is 2.88 eV. The crystal's gap in HSE06 is 2.84 eV.", "The cell given is the layer's magnetic one, with 2 times the area of its chemical cell.", "The remaining notes are on the crystal's structure and ground state.", "The ground state leaves out spin–orbit coupling, which is strong on Ru, and can change or remove the moments, and with them the order and any gap."]}, "run_times": {"this_property": ["r²SCAN+rVV10 single point, 10 runs (16 atoms, spin-polarised): from 10 s (20 k-points, cell with vacuum) to 27 s (180 k-points) on 16 vCPUs (Intel Xeon), summing to 3.0 min.", "r²SCAN+rVV10 relaxation in a fixed cell, 5 runs (16 atoms, 20 k-points, spin-polarised, cell with vacuum): from 10 s (2 steps) to 20 s (4 steps) on 16 vCPUs (Intel Xeon), summing to 85 s.", "r²SCAN+rVV10 single point with band energies, 2 runs (16 atoms, 20 k-points, spin-polarised, cell with vacuum): 26 s (bands at 32 k-points) and 28 s (bands at 58 k-points) on 16 vCPUs (Intel Xeon).", "HSE06 single point with band energies (16 atoms, 8 k-points, bands at 3 k-points, spin-polarised, cell with vacuum): 22 s on 32 vCPUs (AMD EPYC).", "HSE06 single point with band energies (16 atoms, 40 k-points, bands at 5 k-points, spin-polarised): 52 s on 16 vCPUs (Intel Xeon).", "Together these used 1.8 vCPU-hours."]}}